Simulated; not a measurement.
{"formula": "RuIr3", "space_group": "Pm-3m", "property": "Bader charges", "method": {"name": "r²SCAN, with Bader's analysis of the density", "program": "our DFT code", "known_error": "In our tests on over 100 crystals, our DFT code's and VASP's mean charges of an element differed by 0.01 e in the median, and by about 0.3 e at most, in perchlorates, where our DFT code's match a calculation with all the electrons."}, "notes": ["A Bader charge is not an oxidation state: in a salt it's usually smaller, and in an alloy it also counts how the atoms share the space.", "Our own script averages the atoms' charges, and gives any maximum of the density on a bond between two like atoms of a non-metal or metalloid to those atoms.", "Electrons between the atoms, as in an electride, count as an atom's unless the density has a maximum there.", "The values leave out spin–orbit coupling."], "structure": {"cell": {"a": 3.827}, "sites": [["Ru", "1a", 0, 0, 0], ["Ir", "3c", 0, 0.5, 0.5]], "relaxed_in": "r²SCAN", "starting_structure": "a calculated one from the Alexandria database"}, "values": {"mean_charges_e": {"Ru": 0.36, "Ir": -0.12}, "mean_basin_volumes_Å3": {"Ru": 12.5, "Ir": 14.5}}, "ground_state": {"method": "r²SCAN", "program": "our DFT code", "energy_above_hull_meV_per_atom": 3, "magnetic_order": "none"}, "run_times": {"this_property": ["Our DFT code, r²SCAN single point with Bader charges (4 atoms, 3,456 k-points): 10 s on 4 vCPUs (AMD EPYC)."]}}